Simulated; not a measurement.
{"formula": "Ag2Mn2Fe(PO4)3", "space_group": "C2", "property": "band gap and magnetic moments under pressure", "method": {"name": "r²SCAN+U (U = 1.7 eV on Mn and 2.5 eV on Fe), from cells of slightly less and more volume with the shape and atoms relaxed, at 0 K", "program": "dft", "known_error": "In our tests of r²SCAN on nine mostly stiff crystals without moments, the gap's dE/d ln V was on average 1.0 eV from the measured one and its dE/dP 7 meV per GPa, though a soft crystal's error per GPa can be many times that, and those tests say nothing of a magnet's slopes."}, "notes": ["The remaining notes are on the crystal's structure and ground state.", "In our tests on oxides, the gap in r²SCAN with a U missed measured ones by 0.5 eV on average, and was about as often too wide as too narrow.", "r²SCAN+U can choose the wrong magnetic order, or give one to a crystal that really has none."], "structure": {"cell": {"a": 12.152, "b": 12.735, "c": 6.523, "beta": 114.39}, "sites": [["Ag", "2a", 0, 0, 0], ["Ag", "2b", 0, 0.0187, 0.5], ["Ag", "4c", -0.0011, 0.5054, 0.7532], ["Mn", "2a", 0, 0.2718, 0], ["Mn", "2b", 0, 0.7355, 0.5], ["Mn", "4c", 0.2196, 0.1583, 0.888], ["Fe", "4c", 0.2226, 0.846, 0.3822], ["P", "2a", 0, 0.7224, 0], ["P", "2b", 0, 0.2928, 0.5], ["P", "4c", 0.2348, 0.8924, 0.8736], ["P", "4c", 0.237, 0.1133, 0.3803], ["O", "4c", 0.0395, 0.225, 0.713], ["O", "4c", 0.0494, 0.7937, 0.215], ["O", "4c", 0.0957, 0.6512, 0.9798], ["O", "4c", 0.1028, 0.3668, 0.5055], ["O", "4c", 0.1303, 0.6082, 0.581], ["O", "4c", 0.1313, 0.4021, 0.078], ["O", "4c", 0.1555, 0.1597, 0.1476], ["O", "4c", 0.1699, 0.832, 0.646], ["O", "4c", 0.1686, -0.0016, 0.8463], ["O", "4c", 0.187, 0.0005, 0.3851], ["O", "4c", 0.222, 0.8316, 0.0673], ["O", "4c", 0.2256, 0.1835, 0.5641]], "relaxed_in": "r²SCAN+U (U = 1.7 eV on Mn and 2.5 eV on Fe)", "starting_structure": "a calculated one from the Materials Project"}, "values": {"gap_slope_with_pressure_meV_per_GPa": -12.2, "gap_slope_with_log_volume_eV": 1.49, "least_direct_gap_slope_with_log_volume_eV": 1.47, "log_moment_slope_with_log_volume": 0.06, "hydrostatic_bulk_modulus_GPa": 122}, "ground_state": {"method": "r²SCAN+U", "program": "dft", "energy_above_hull_meV_per_atom": 0, "band_gap_eV": 0.96, "magnetic_order": "ferrimagnetic"}, "notes_on_the_results": {"notes": ["With 2% less and more volume (steps of 0.02 in ln V), and the shape and atoms relaxed, in the same magnetic order, the pressure changes by +2.55 and −2.31 GPa, which is a bulk modulus of 122 GPa. Each 1% of volume changes a by 0.36%, b by 0.42% and c by 0.30%, and the angles too.", "The r²SCAN+U gap changes by −30 meV when squeezed and by +29 meV when stretched, so dE/d ln V is 1.49 eV and dE/dP is −12.2 meV per GPa.", "The least direct gap changes by −30 meV when squeezed and by +29 meV when stretched, so its dE/d ln V is 1.47 eV and its dE/dP is −12.1 meV per GPa.", "The integral of the spin density's size, which is 0.73 μB per atom, changes by −0.13% when squeezed and by +0.12% when stretched, so d ln m/d ln V is 0.06. The net moment doesn't change."]}, "run_times": {"this_property": ["r²SCAN+U relaxation in a fixed cell, 9 runs (40 atoms, 90 k-points, spin-polarised): from 1.8 min (2 steps) to 8.2 min (7 steps) on 16 vCPUs (Intel Xeon), summing to 42 min.", "r²SCAN+U single point with band energies, 3 runs (40 atoms, 90 k-points, bands at 54 k-points, spin-polarised): 2.5 to 4.3 min each on 16 vCPUs (Intel Xeon), summing to 11 min.", "Together these used 14 vCPU-hours."]}}